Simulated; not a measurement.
{"formula": "Na2Pb3NpS6", "space_group": "C2/m", "property": "band gap", "method": {"name": "HSE06, without phonons or spin–orbit coupling", "program": "dft", "known_error": "We have no test on such magnets, and in our tests on four magnetic dioxides of actinides HSE06 missed the measured gap by 0.3 eV on average."}, "notes": ["Whether the gap is direct is judged in the zone of the magnetic cell, which is twice as large as the crystal's primitive cell and folds its bands.", "Spin–orbit coupling, which is left out, splits a partly filled f shell, and may change this gap markedly.", "The remaining notes are on the crystal's structure and ground state.", "A partly filled 5f shell has several states in r²SCAN, and a calculation can end in one that is up to 0.1 eV per atom above the lowest, with another gap and another ranking of the magnetic orders.", "The ground state's moments on neptunium are the spins alone, without the orbital moments that spin–orbit coupling brings. The real moments on neptunium, and their order, may be quite different, or they may vanish.", "r²SCAN puts the filled 5f levels of neptunium too high and the empty ones too low, so the real gap may be much wider than r²SCAN's.", "r²SCAN+rVV10 can choose the wrong magnetic order, or give one to a crystal that really has none."], "caution": "Some of these results are doubtful; see the notes after them.", "structure": {"cell": {"a": 7.096, "b": 12.208, "c": 7.159, "beta": 108.64}, "sites": [["Na", "4g", 0, 0.1669, 0], ["Pb", "2c", 0, 0, 0.5], ["Pb", "4h", 0, 0.333, 0.5], ["Np", "2b", 0, 0.5, 0], ["S", "4i", 0.2693, 0, 0.2457], ["S", "8j", 0.2329, 0.3449, 0.2275]], "relaxed_in": "r²SCAN+rVV10", "starting_structure": "a calculated one from the Alexandria database"}, "values": {"band_gap_eV": 2.08, "gap_type": "indirect", "least_direct_gap_eV": 2.25, "band_gap_with_spin_orbit_eV": null}, "ground_state": {"method": "r²SCAN+rVV10", "program": "dft", "energy_above_hull_meV_per_atom": 6, "band_gap_eV": 1.28, "band_gap_with_spin_orbit_eV": 1.18, "magnetic_order": "antiferromagnetic"}, "notes_on_the_results": {"notes": ["HSE06's state is the lower of two that were found with the d or f orbitals filled differently, by 5 meV per atom.", "HSE06 with spin–orbit coupling isn't set up here for magnets. The change that the coupling makes in r²SCAN+rVV10 would leave a gap of 1.98 eV, but what it does to this partly filled shell there needn't hold in HSE06."]}, "run_times": {"this_property": ["HSE06 single point with band energies (24 atoms, 12 k-points, bands at 4 k-points, spin-polarised): 12 min on 16 vCPUs (Intel Xeon).", "HSE06 single point with band energies (24 atoms, 12 k-points, bands at 4 k-points, spin-polarised): 8.6 min on 32 vCPUs (Intel Xeon).", "PBEsol+U single point, 2 runs (24 atoms, 4 k-points, spin-polarised): 19 to 42 s each on 4 vCPUs (Intel Xeon).", "PBEsol+U search for the lowest filling of the orbitals (24 atoms, 4 k-points, spin-polarised, light settings): 5.1 min on 4 vCPUs (Intel Xeon).", "Together these used 8.3 vCPU-hours."]}}